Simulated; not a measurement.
{"formula": "Mg2Ir3Zn6", "space_group": "C2/m", "property": "optical response and colour of a metal", "method": {"name": "r²SCAN", "program": "dft", "known_error": "In our tests on 21 metals, its reflectance near 633 nm missed the measured one by 4 percentage points in the median, but by 19 to 28 in copper, TiN and AuAl₂, and in an earlier test by 38 in VN."}, "notes": ["The spectrum is that of independent particles, without local fields or spin–orbit coupling. The free electrons' damping isn't calculated, but taken as 0.1 eV. The transitions between bands are smeared by 0.1 eV, and their lifetimes, which would smooth peaks and dips, are left out.", "A reflectance is a flat surface's at normal incidence, and the colour is that of its mirror reflection in daylight. They and ε are means over polarisations. The film is free-standing and has that mean ε, and the sunlight is AM1.5G. The sphere is far smaller than the wavelength, and a value for a range is a mean over photon energy. The dip is the lowest clear local minimum from 390 to 750 nm, and its place is only rough.", "The lowest plasmon is taken as the first energy at which ε₁ rises through zero with an ε₂ under 2, or under 5 if that zero is sharp. The strongest peak of energy loss can lie far higher. Over 8 eV ε₁ often grazes zero, so the plasmon can be many eV wide, and another zero could have counted. Its energy hasn't been tested against measurement."], "values": {"unscreened_plasma_energy_of_free_electrons_eV": 4.43, "least_unscreened_plasma_energy_over_polarisations_eV": 3.15, "polarisation_of_plasmon_and_onset": "in the direction in which the crystal conducts best", "lowest_plasmon_eV": 16.11, "interband_onset_eV": null, "reflectance_percent": {"450 nm": 44, "550 nm": 44, "633 nm": 49, "650 nm": 50}, "permittivity_at_633_nm": {"ε1": -0.24, "ε2": 14}, "dip_in_reflectance": {"wavelength_nm": 510, "reflectance_percent": 43}, "interband_ε2": {"0.5 eV": 69, "0.75 eV": 39, "1 eV": 33, "1.25 eV": 24, "1.5 eV": 18, "2 eV": 13, "3 eV": 14, "5 eV": 9.5}, "plasmonic_quality_−ε1/ε2_at_633_nm": 0.02, "colour_CIELAB": {"L*": 73, "a*": 4, "b*": 1, "C*": 4}, "sunlight_absorbed_by_an_opaque_piece_percent": 43, "daylight_through_a_10_nm_film_percent": 33, "width_of_hyperbolic_range_eV": 0.0, "absorption_of_a_small_sphere_in_water_um2_per_um3": {"400 to 700 nm": 16, "700 to 1350 nm": 6.3}, "mean_interband_ε2_from_800_to_2500_nm": 33}, "structure": {"cell": {"a": 8.892, "b": 3.689, "c": 9.782, "beta": 102.94}, "sites": [["Mg", "4i", 0.1841, 0, 0.2719], ["Ir", "2a", 0, 0, 0], ["Ir", "4i", 0.0886, 0, 0.6445], ["Zn", "4i", 0.2696, 0, 0.9139], ["Zn", "4i", 0.3696, 0, 0.5378], ["Zn", "4i", 0.4522, 0, 0.1752]], "relaxed_in": "r²SCAN", "starting_structure": "a calculated one from the Alexandria database"}, "ground_state": {"method": "r²SCAN", "program": "dft", "energy_above_hull_meV_per_atom": 73, "magnetic_order": "none"}, "notes_on_the_results": {"notes": ["The free electrons' plasma energy is 4.43 eV (5.4 along b, 4.5 at 10° from a and 3.2 nearly perpendicular to the ab plane). The plasmon is given for light polarised in the direction in which the crystal conducts best. That polarisation's ε₁ first rises through zero at 2.28 eV, but with an ε₂ of 11 that is too damped to count as a plasmon. The lowest zero that is sharp, or has little loss, is the plasmon at 16.11 eV.", "For light polarised in the direction in which the crystal conducts best, the ε₂ of the transitions between bands is already over 1 at 0.3 eV, the lowest energy that is looked at, so no onset is given. A clear window, in which it stays under 1 just above the plasmon, is looked for only where the plasmon lies under 5 eV.", "At 633 nm, by axis, ε is −4.5 + 12i along b, 1.0 + 15i along c and 2.8 + 14i perpendicular to the bc plane. Depending on the polarisation, the reflectance runs from 45 to 54%, a contrast of 10 points by the unrounded values.", "The absorption of a small sphere of it in water has no strong, clear peak between 0.5 and 5 eV, but rises to 55 μm² per μm³ by 5 eV. The sphere's plasmon needs ε₁ near −3.5 and a small ε₂.", "From 3.37 eV to 4.05 eV, ε₁ is negative for one polarisation and positive for another, and that is the widest of several such stretches. But to count as hyperbolic it has to be larger in size than ε₂ in both, and no such range is 0.05 eV wide. Within that stretch it comes nearest at 3.88 eV, where ε is −1.5 + 12i at 11° from a and 1.7 + 14i along b."]}, "run_times": {"this_property": ["r²SCAN single point with independent-particle optics (11 atoms, 432 k-points, 216-point k-mesh for the optics, 137 bands, k·p interpolation between the k-points): 37 s on 16 vCPUs (AMD EPYC)."]}}